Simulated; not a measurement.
{"formula": "SiO2", "space_group": "C2/c", "property": "effective masses", "method": {"name": "r²SCAN without spin–orbit coupling or phonons, as the bare bands' conductivity masses, averaged over each edge's carriers at 300 K", "program": "The DFT code and BoltzTraP2 26.3.1", "known_error": "We have no test on bands as narrow as its holes', whose masses depend strongly on the functional, and whose real carriers often hop as small polarons, while in our tests the electrons' masses of 12 semiconductors were 8% off HSE06's."}, "notes": ["A carrier's mass is the harmonic mean over directions.", "The distance to the next band is the least at one k-point, among the states within 0.1 eV of the edge.", "Coordinates of k are in the reciprocal axes of the conventional cell.", "The remaining notes are on the crystal's structure and ground state.", "The measured crystal that matches it was made under high pressure, and may be only metastable at normal pressure.", "A real form can lie above another if it is made at high pressure or temperature. DFT can also misrank two forms, as r²SCAN puts rutile above anatase, and hcp Co above bcc.", "The gap in r²SCAN is typically 20 to 30% too narrow, by our tests."], "caution": "The crystal's structure or ground state is in some doubt; see the notes after the results.", "structure": {"cell": {"a": 7.148, "b": 12.396, "c": 7.134, "beta": 119.56}, "sites": [["Si", "8f", 0.1822, 0.1415, 0.0725], ["Si", "8f", 0.216, 0.4081, 0.4588], ["O", "4c", 0.25, 0.25, 0], ["O", "4e", 0, 0.3659, 0.25], ["O", "8f", 0.0759, 0.1261, 0.5606], ["O", "8f", 0.209, 0.4617, 0.977], ["O", "8f", 0.2343, 0.3536, 0.6721]], "relaxed_in": "r²SCAN", "starting_structure": "a measured one from the Crystallography Open Database"}, "values": {"electron_mass_mₑ": 0.48, "electron_masses_by_direction_mₑ": {"at 18° from the normal to the ab plane": 0.48, "at 18° from a": 0.48, "along b": 0.49}, "electron_density_of_states_mass_mₑ": 0.48, "effective_density_of_conduction_states_at_300_K_per_cm3": 8.3e+18, "conduction_bottom_at": "Γ", "distance_to_the_next_conduction_band_eV": 2.56, "hole_mass_mₑ": 3.6, "hole_masses_by_direction_mₑ": {"at 18° from c": 2.3, "along b": 3.4, "at 18° from the normal to the bc plane": 9.1}, "hole_density_of_states_mass_mₑ": 4.3, "effective_density_of_valence_states_at_300_K_per_cm3": 2.2e+20, "valence_top_at": "zone-boundary point k = (0, 1, 0)", "distance_to_the_next_valence_band_eV": 0.04}, "measured": ["Measured on SiO2 (amorphous): electron mass 0.5 m_e (film, tunnelling effective mass, thermally grown thin oxide, Fowler-Nordheim tunnelling)."], "ground_state": {"method": "r²SCAN", "program": "dft", "energy_above_hull_meV_per_atom": 14, "magnetic_order": "none"}, "notes_on_the_results": {"notes": ["The remaining notes are on the crystal's structure and ground state.", "The crystal lies 14 meV per atom above another structure of this formula, a measured one (COD 9005017) in space group P3_221."]}, "run_times": {"this_property": ["r²SCAN single point with band energies, 5 runs (24 atoms, 40 k-points): from 6 s (bands at 63 k-points) to 25 s (bands at 320 k-points) on 16 vCPUs (AMD EPYC), summing to 82 s.", "BoltzTraP2, band interpolation and Boltzmann transport (24 atoms, 6 bands, 451 irreducible k-points): 6 s on 4 vCPUs (AMD EPYC).", "Together these used 22 vCPU-minutes."]}}